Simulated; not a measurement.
{"formula": "SrRh2O6", "space_group": "P-31m", "property": "surface energy and band edges", "of": {"face": "(1 0 -1 1)", "termination": "2 O, with Rh at 0.52 Å beneath it as cut"}, "method": {"name": "r²SCAN on a slab, with HSE06 for the band edges that are marked so", "program": "dft", "known_error": "Magnets with a gap are untested, and on ten faces of other crystals ionisation energies were on average 0.8 eV too low in r²SCAN and 0.4 eV off in HSE06, and up to 1.7 and 1.1 too low."}, "notes": ["The slab was started in the crystal's magnetic order, and no other was tried at the face.", "The moments are sizes, for each element's outermost atoms, however deep those lie. Each is within a sphere whose radius is about 0.4 of its atom's shortest bond, so a change in that bond at the face changes the value by that alone.", "The cut breaks 5.5 Rh–O (1.97 Å) and 5.5 Sr–O (2.51 Å) bonds per nm², for the two new faces together.", "The slab's atoms weren't shaken in DFT, so any distortion that orders the orbitals at the face may have been missed. In our tests with a U on six faces whose ions have a choice of orbitals, shaking lowered two surface energies, by 12 and 23%.", "The slab is bare and stoichiometric. A learned potential (PET-OMat) chose its cut and starting positions, from which r²SCAN relaxed it, with its middle held. A reconstruction may have been missed.", "The remaining notes are on the crystal's structure and ground state.", "r²SCAN can choose the wrong magnetic order, or give one to a crystal that really has none."], "caution": "The crystal's structure or ground state is in some doubt; see the notes after the results.", "structure": {"cell": {"a": 5.172, "c": 5.357}, "sites": [["Sr", "1a", 0, 0, 0], ["Rh", "2d", "1/3", "2/3", 0.5], ["O", "6k", 0.3725, 0, 0.3021]], "relaxed_in": "r²SCAN", "starting_structure": "a calculated one from the Alexandria database", "slab": {"atoms": 108, "thickness_A": 20.6, "surface_cell": {"a": 7.35, "b": 10.42, "gamma": 70.4}}}, "values": {"surface_energy_J_per_m2": 0.79, "ionisation_energy_eV": 5.89, "electron_affinity_eV": 5.66, "ionisation_energy_hse06_eV": 6.56, "electron_affinity_hse06_eV": 5.48, "gap_at_face_eV": 0.23, "tensile_surface_stress_averaged_over_directions_N_per_m": 0.7, "outer_atoms_move_out_from_slab_middle_A": {"O": -0.02}, "moment_within_spheres_of_topmost_atoms_μB": {"Rh": 0.69}, "their_moment_within_spheres_in_the_crystal_μB": {"Rh": 0.78}}, "ground_state": {"method": "r²SCAN", "program": "dft", "energy_above_hull_meV_per_atom": 34, "magnetic_order": "antiferromagnetic", "kind_of_order_is_decided_in_this_method": false}, "notes_on_the_results": {"notes": ["The remaining notes are on the crystal's structure and ground state.", "The magnetic order is undecided, since the states that were compared may fill their orbitals differently.", "In its magnetic order, a distortion strains the crystal by up to 1.6% and shifts atoms by up to 0.04 Å, which is averaged out in the structure that is given.", "Without a U, the gap in r²SCAN of a compound with moments on an open d shell can be several times too narrow.", "The ground state leaves out spin–orbit coupling, which is strong on Rh, and can change or remove the moments, and with them the order and any gap."]}, "run_times": {"this_property": ["The learned potential PET-OMat, first guess at the structure, which DFT may not use (18 atoms): 10 s on 4 vCPUs (AMD EPYC).", "The learned potential PET-OMat, screening and relaxations of candidate slabs, 4 runs: from 2.5 min (at most 96 atoms, 1 face) to 6.7 min (at most 96 atoms, 11 faces) on 16 vCPUs, summing to 16 min.", "r²SCAN relaxation in a fixed cell, 7 runs (spin-polarised, cell with vacuum): from 50 s (36 atoms, 15 k-points, 7 steps) to 18 min (108 atoms, 32 k-points, 6 steps) on 16 vCPUs, summing to 61 min.", "r²SCAN single point, 13 runs (spin-polarised): from 14 s (36 atoms, 72 k-points) to 7.7 min (108 atoms, 66 k-points, cell with vacuum) on 16 vCPUs, summing to 21 min.", "r²SCAN single point with band energies, 3 runs (spin-polarised): from 16 s (18 atoms, 72 k-points, bands at 1 k-point) to 3.4 min (108 atoms, 12 k-points, bands at 17 k-points, cell with vacuum) on 16 vCPUs, summing to 6.0 min.", "r²SCAN single point with band energies (18 atoms, 32 k-points, bands at 1 k-point, spin-polarised): 27 s on 4 vCPUs (Intel Xeon).", "HSE06 single point with band energies (18 atoms, 32 k-points, bands at 6 k-points, spin-polarised): 48 s on 16 vCPUs (AMD EPYC).", "HSE06 single point, 3 runs (spin-polarised, cell with vacuum): from 2.9 min (36 atoms, 8 k-points) to 11 min (72 atoms, 8 k-points) on 16 vCPUs (AMD EPYC), summing to 21 min.", "Together these used 34 vCPU-hours.", "These runs were for 3 cuts of its faces together."]}}